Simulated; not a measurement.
{"property": "adsorption energy", "adsorbate": "NH2", "adsorbate_name": "amino radical", "adsorbate_formula": "H2N", "surface": "α-cristobalite SiO₂(101) with 4.9 single silanols per nm²", "series": ["Adsorption of NHx on α-cristobalite SiO₂(101) with 4.9 single silanols per nm², changing the number of H", "Adsorption of the radicals CH3, NH2, OH and F on α-cristobalite SiO₂(101) with 4.9 single silanols per nm², changing the element", "Adsorption of NH2 on hydroxylated crystalline oxides, changing the oxide", "Adsorption of NH2 on hydroxylated SiO₂, changing its form and face", "Adsorption of NH2 on the metals, nitrides and oxides that meet in selective deposition, changing the surface", "Adsorption of NH2 on α-cristobalite SiO₂(101), changing how the surface is ended"], "definition": "The energy of the slab with one adsorbate, less those of the relaxed clean slab and the free adsorbate, so that a negative one means binding. It has no zero-point, thermal or spin–orbit term.", "method": "Plane-wave PAW DFT, with a dipole correction and Gaussian smearing of 0.01 eV, extrapolated to none. r²SCAN+rVV10 relaxed the slabs at a cutoff of 570 eV with the Γ point. rev-vdW-DF2, RPBE-D3, HSE06-D3 and ωB97M-V are self-consistent single points on those structures, at 510 eV (570 for ωB97M-V). D3 is the dftd3 library's, with zero damping for RPBE and Becke–Johnson damping for HSE06. The free adsorbate is in a box, at Γ. The DFT code's cutoffs are the middle of a smooth edge, and its single points have its search for lower electronic states. Its runs with the adsorbate are spin-polarised, with the total moment held.", "slab": "The slab was cut from the bulk crystal, with two sheets of tetrahedra. Its lowest layers are held at the bulk's places, and their cut bonds are capped with H. Its top was annealed with the learned potential PET-MAD-S 1.6, and r²SCAN+rVV10 then chose among several forms. Its cell has 64 O, 32 Si and 16 H, and one adsorbate on one side, which is 0.61 per nm².", "search": "The learned potential PET-MAD with D3 proposed poses from 80 starts and 24 further moves. DFT took a few steps in 11 trials, and went on to relax 5. The search was for the whole molecule, and didn't look for its reactions, whose products may lie much lower. Starts were put in contact, so a barrier may lie between the gas and a structure here.", "known_errors": "Against 14 measured energies of small molecules on hydroxylated silica, r²SCAN+rVV10 failed our check. It missed them by 0.51 eV on average (95% of their mean), mostly binding too strongly, and changes between like cases by 0.30 eV (326%). The other methods' errors in the energies were 83% in rev-vdW-DF2, 78% in RPBE-D3, 101% in HSE06-D3 and 93% in ωB97M-V. All but one of those cases set a powder against the best site of a small patch of glass, which has deep hollows and strained Si. They leave out additions across a Si–O bond, by a rule made after the first results. On quartz, the one crystal, r²SCAN+rVV10's error was 5%. None of those adsorbates was a radical or a reactive fragment. In 76 adsorptions of molecules on silicon and, less often, its oxide and nitride, mostly weak ones, the mean differences from our values corrected to CCSD(T) were 8% (0.05 eV) for r²SCAN+rVV10, 10% for rev-vdW-DF2, 12% for ωB97M-V, 15% for RPBE-D3 and 17% for HSE06-D3. In 70 random cases, two searches that were at least as thorough as this one differed by over 0.05 eV in five (by up to 1.2 eV, or about 50%), and in a sixth only one of them found a minimum with the molecule whole. So a lower structure is missed in a few per cent or more. In 25 cases, 1.3 to 2 times the area moved the energy by 0.02 eV on average (1%), and 0.19 at most. In 27 cases on nine crystalline faces, a slab half as thick again moved it by 0.01 eV on average (1%) and 0.08 at most, but on rutile TiO₂(110) the thickness moved it by up to 0.3 eV (12%).", "adsorption_energy_eV": {"r²SCAN+rVV10": -0.59, "rev-vdW-DF2": -0.56, "RPBE-D3": -0.52, "HSE06-D3": -0.59, "ωB97M-V": -0.53}, "agreement": "The 5 functionals agree on the sign. They span 0.07 eV, or 12% of r²SCAN+rVV10's value.", "in_r²SCAN+rVV10": {"geometry": {"about": "A bond here is a distance within 0.4 Å of the sum of two covalent radii, or 0.3 Å with H.", "binding": "No atom of it is within bonding distance of the surface. It donates 1 hydrogen bond and accepts 1 hydrogen bond.", "hydrogen_bonds_ang": [{"surface O–H···N": 1.7}, {"adsorbate N–H···O": 2.1}], "height_of_its_lowest_N_over_the_outermost_O_ang": 1.44, "its_most_changed_bonds_free_and_adsorbed_ang": {"N–H": [[1.026, 1.022], [1.026, 1.027]]}, "largest_move_in_the_slab_but_for_H_ang": {"O": 0.26}, "shortest_distance_to_its_periodic_images_ang": 12.06}, "parts_of_the_energy_eV": {"straining_the_slab": 0.22, "straining_the_adsorbate": 0.01, "joining_the_two_in_those_shapes": -0.82}, "rVV10's_term_within_the_whole_eV": -0.07, "bader_charges_e": {"net_on_the_adsorbate's_atoms": 0.05, "at_its_closest_bonds_before_and_after": {"surface H (which had bonds to 1 O)": [0.62, 0.65], "adsorbate N (which had bonds to 2 H)": [-0.67, -0.75], "adsorbate H (which had bonds to 1 N)": [0.34, 0.43], "surface O (which had bonds to 1 H and 1 Si)": [-1.45, -1.45]}}, "dipole_of_the_free_adsorbate_debye": 1.77, "shift_of_the_vacuum_level_on_adsorption_eV": -0.32, "moments_muB": {"free_adsorbate": 1.0, "clean_slab": 0.0, "slab_with_the_adsorbate": 1.0, "of_which_on_the_adsorbate_by_hirshfeld": 0.98}, "vibrations": {"about": "Harmonic and unscaled. The slab is fixed. Modes against the surface are rough, and those under 100 cm⁻¹ aren't listed.", "free_per_cm": [3455, 3361, 1531], "adsorbed_per_cm": [3483, 3351, 1542, 508, 418, 227, 187, 140], "change_of_zero_point_energy_on_adsorption_eV": 0.1}, "other_relaxed_structures": [{"binding": "No atom of it is within bonding distance of the surface. It donates 1 hydrogen bond and accepts 2 hydrogen bonds.", "energy_from_the_same_zero_eV": -0.58}], "structure": {"about": "In Å, from the slab's nearest atom, with z along the outward normal.", "cell_ang": [[12.857, 0.0, 0.0], [-2.052, 12.692, 0.0], [0.0, 0.0, 25.0]], "adsorbate": ["N 1.11 -0.95 0.88", "H 1.32 -0.90 1.88", "H 1.72 -1.67 0.49"], "nearest_atoms_of_the_slab": ["H 0.00 0.00 0.00", "O 3.24 -2.72 -0.52", "H 3.13 -3.68 -0.50", "O -0.70 0.46 -0.55", "H -0.74 -2.19 -0.70", "O -0.39 -3.07 -0.86", "O 2.08 -1.18 -2.33", "Si 3.41 -2.03 -1.98", "Si -0.34 1.16 -1.96", "O 4.66 -1.01 -1.92"]}}, "orbital_levels_from_the_vacuum_eV": {"about": "A thin slab's edges differ from a thick crystal's, and may be those of either face. An empty level within 1.2 eV of the vacuum is left out.", "r²SCAN+rVV10": {"clean_slab_over_the_whole_zone": {"highest_filled": -8.31, "lowest_empty": -1.59}, "free_adsorbate": {"highest_filled": -7.51, "lowest_empty": -3.56}, "with_the_adsorbate_on_the_mesh": {"highest_filled": -7.92, "lowest_empty": -4.37, "shares_of_those_on_the_adsorbate": [0.06, 0.93]}}, "HSE06": {"clean_slab_over_the_whole_zone": {"highest_filled": -9.17, "lowest_empty": -1.4}, "free_adsorbate": {"highest_filled": -8.4, "lowest_empty": -3.23}, "with_the_adsorbate_on_the_mesh": {"highest_filled": -8.8, "lowest_empty": -3.94, "shares_of_those_on_the_adsorbate": [0.08, 0.93]}}}, "runs_below": "They are those on the slab with its adsorbate, and any that ran out of memory. The references' had like inputs, and are left out with their warnings. The first steps were stopped after six on purpose, which the DFT code can call a failure.", "run_times": ["search for poses with the learned potential PET-MAD-S 1.6.0 and D3 (115 atoms): 1,080 s on 16 vCPUs (AMD EPYC).", "r²SCAN+rVV10 first steps from several poses in the DFT code, 3 runs (115 atoms): 228 to 722 s each on 8 vCPUs (AMD EPYC).", "r²SCAN+rVV10 relaxation, 5 runs (115 atoms): 284 to 577 s each on 8 vCPUs (AMD EPYC).", "r²SCAN+rVV10 forces at displaced structures, for vibrations, in the DFT code (115 atoms): 1,128 s on 8 vCPUs (AMD EPYC).", "r²SCAN+rVV10 single point, 2 runs (115 atoms): 148 to 610 s each on 8 vCPUs (AMD EPYC, Intel Xeon).", "rev-vdW-DF2 and RPBE single points (115 atoms): 175 s on 8 vCPUs (AMD EPYC).", "HSE06 single point (115 atoms): 20 s on one H100.", "ωB97M-V single point (115 atoms): 35 s on one H100."]}